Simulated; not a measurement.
{"formula": "LaW2B6", "space_group": "Immm", "property": "orbital make-up of the electronic states", "method": {"name": "r²SCAN, with Löwdin's projections of the states", "program": "our DFT code", "known_error": "In our tests on 61 crystals, our DFT code and VASP agreed within 0.05 eV on a centre and 1 point on a share nine times in ten, but another choice of orbitals often changes a share by 10 to 60% of itself, and typically moves a centre by 0.1 eV, or by 0.3 for an early metal's d and 0.7 for a metal's p."}, "notes": ["Our DFT code projects the states on free atoms' orbitals, made orthogonal by Löwdin's method, and our own script averages over energy, so counts and shares are approximate.", "A shell's centre is the mean energy of the middle 80% of its filled states, over all its element's atoms, and its marks are the means around their 10% and 90% points. Its count includes its share of the bonds, so a formally empty shell has one too.", "Energies are from the Fermi level, and states are counted down to −12 eV, or −17 for La 5d, W 5d and B 2p. A shell may have gaps between its marks, so its centre is a mean and needn't be a level. Weight in a distant band can pull a mark far out, and the centre too.", "Densities of states are of both spins, and are converged to about 5%, except beside narrow peaks and in dips. Those at the Fermi level are averaged over about 0.1 eV, so beside a steep edge they take in its tail.", "The rest of the states lies in shells that aren't named, such as most elements' outer s, or in no orbital, as between the atoms. Most metals' empty p shells aren't projected on, so their neighbours' counts and shares take in part of that weight.", "The d shell of La is wide enough to take in part of the neighbours' states, so its weight in the filled states and at the Fermi level can be too high.", "The f shell of La is empty in the free atom, so its count is mixed in from other states, and its weight in the filled states and at the Fermi level depends much on the projection.", "These states are calculated without spin–orbit coupling, which would split W 5d."], "structure": {"cell": {"a": 3.181, "b": 7.061, "c": 8.61}, "sites": [["La", "2a", 0, 0, 0], ["W", "4j", 0.5, 0, 0.347], ["B", "4h", 0, 0.1625, 0.5], ["B", "8l", 0, 0.2375, 0.3055]], "relaxed_in": "r²SCAN", "starting_structure": "a calculated one, made by putting other elements into a structure from the Materials Project or the Crystallography Open Database and relaxing it with the learned potential PET-OMat"}, "values": {"filled_shells": {"La 5d": {"electrons_per_atom": 2.0, "centre_eV": -3.96, "lower_mark_eV": -10.5, "upper_mark_eV": -0.9}, "La 4f": {"electrons_per_atom": 0.3, "centre_eV": -1.71, "lower_mark_eV": -5.9, "upper_mark_eV": -0.2}, "W 5d": {"electrons_per_atom": 4.8, "centre_eV": -4.01, "lower_mark_eV": -8.9, "upper_mark_eV": -0.8}, "B 2p": {"electrons_per_atom": 2.5, "centre_eV": -5.04, "lower_mark_eV": -10.0, "upper_mark_eV": -1.7}}, "states_at_the_fermi_level_per_eV_per_atom": 0.27, "mean_states_per_eV_per_atom_in_ranges_from_the_fermi_level": {"−1.5 to 0 eV": 0.28, "−0.3 to 0 eV": 0.27, "0 to 0.3 eV": 0.26, "0 to 1.5 eV": 0.26}, "shares_at_the_fermi_level_percent": {"W 5d": 50, "B 2p": 30, "La 4f": 7, "La 5d": 6, "the rest": 7}, "states_at_the_fermi_level_per_eV_per_atom_of_its_element": {"La 5d": 0.15, "La 4f": 0.17, "W 5d": 0.61, "B 2p": 0.12}}, "ground_state": {"method": "r²SCAN", "program": "our DFT code", "energy_above_hull_meV_per_atom": 42, "magnetic_order": "none"}, "notes_on_the_results": {"notes": ["Within 1.5 eV of the Fermi level the density of states, per eV and atom and averaged over about 0.1 eV, is highest (0.37) at the upper end of that range. Within 1.5 eV of the Fermi level it is lowest (0.13) at +0.50 eV."]}, "run_times": {"this_property": ["Our DFT code, r²SCAN single point with density of states (9 atoms, 12×12×12 k-mesh, 23×23×23 k-mesh for the density of states): 36 s on 16 vCPUs (AMD EPYC)."]}}